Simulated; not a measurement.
{"formula": "BaAuSn2As", "space_group": "Cmcm", "property": "electric field gradients and quadrupole couplings", "method": {"name": "r²SCAN+rVV10", "program": "dft", "known_error": "These runs use's own PAW data, which differ from the ground state's."}, "notes": ["The gradients are for atoms at rest. Vzz is the tensor's principal value of largest size. A coupling is the size of eQVzz/h, for the isotope's tabulated quadrupole moment Q (Stone, IAEA, INDC(NDS)-0833, 2021).", "Spin–orbit coupling is left out, which can move the gradients at and beside Au and Sn. In our tests it moved some heavy elements' by next to nothing, and Bi's in Bi₂Se₃ by over half."], "caution": "Some of these results are doubtful; see the notes after them.", "structure": {"cell": {"a": 4.558, "b": 14.913, "c": 8.349}, "sites": [["Ba", "4c", 0, 0.4343, 0.25], ["Au", "4c", 0, 0.7271, 0.25], ["Sn", "8f", 0, 0.1778, 0.0615], ["As", "4a", 0, 0, 0]], "relaxed_in": "r²SCAN+rVV10", "starting_structure": "a calculated one from the Alexandria database"}, "values": {"sites": {"Ba": {"Vzz_1e21_V_per_m2": 12.3, "asymmetry": 0.54, "isotope": "137Ba", "quadrupole_coupling_size_MHz": 70.3, "highest_NQR_line_MHz": 36.8}, "Au": {"Vzz_1e21_V_per_m2": 15.0, "asymmetry": 0.61, "Vzz_axis": "along b", "isotope": "197Au", "quadrupole_coupling_size_MHz": 199, "highest_NQR_line_MHz": 106}, "Sn": {"Vzz_1e21_V_per_m2": 5.88, "asymmetry": 0.28}, "As": {"Vzz_1e21_V_per_m2": 30.0, "asymmetry": 0.05, "isotope": "75As", "quadrupole_coupling_size_MHz": 226, "highest_NQR_line_MHz": 113}}}, "ground_state": {"method": "r²SCAN+rVV10", "program": "dft", "energy_above_hull_meV_per_atom": 101, "magnetic_order": "none"}, "notes_on_the_results": {"notes": ["By Löwdin's projections in the DFT code, Au's d orbitals hold 9.64 electrons, and dxy + dx²−y² − (dxz + dyz)/2 − dz² is −0.09, with z along the axis of Vzz. These counts move charge from anions to cations, so they compare only between sites with like neighbours, and to about 0.03 electron. A positive imbalance makes Vzz more positive, but uneven p orbitals, which aren't counted, often outweigh it.", "The gradient at Au is less sure than the known error says. Those of linear gold(I) were 11 to 38% too small, and those of square-planar gold(III) up to 1.9 mm/s off, most of all where the measured one is near zero.", "At Ba, Sn and As, a coarser mesh of k-points may change the gradient by up to a quarter, or by 0.04 × 10²¹ V/m² where it is small."]}, "run_times": {"this_property": ["r²SCAN+rVV10 single point with electric field gradients (10 atoms, 1,344 k-points): 88 s on 4 vCPUs (Intel Xeon).", "r²SCAN+rVV10 single point with electric field gradients on a coarser k-mesh as a check (10 atoms, 750 k-points): 84 s on 4 vCPUs (Intel Xeon).", "r²SCAN+rVV10 single point (10 atoms, 384 k-points): 21 s on 16 vCPUs (AMD EPYC).", "Together these used 17 vCPU-minutes."]}}